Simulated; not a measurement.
{"formula": "Ba4Ga4SnSe12", "space_group": "P-42_1c", "property": "the band gap in the modified Becke–Johnson potential, a semilocal stand-in for a hybrid", "method": {"name": "the mBJ potential, starting from the crystal as relaxed in r²SCAN+rVV10", "program": "VASP 6.6.1", "run_in": "mBJ", "in_general": "Tran and Blaha's potential (2009) is made for gaps. It is self-consistent on the ground state's structure and magnetic order, without spin–orbit coupling. In our tests against measured gaps, it erred by 0.2 eV without bias for 29 common s–p semiconductors, where r²SCAN was 0.55 too low. mBJ averaged 0.7 too low for wide-gap insulators, 0.4 for empty d shells and 1.3 for copper(I). Open d shells can be far off. VASP gives the potential and its levels, and our own scripts find the band edges.", "caveats": ["The authors of mBJ fitted its two parameters to the measured band gaps of 23 solids, and this crystal may have been among them."]}, "structure": {"cell": {"a": 13.663, "c": 6.487}, "sites": [["Ba", "8e", 0.0207, 0.3062, 0.4534], ["Ga", "8e", 0.1431, 0.7556, 0.9477], ["Sn", "2a", 0, 0, 0], ["Se", "8e", 0.0138, 0.6417, 0.9559], ["Se", "8e", 0.0919, 0.8947, 0.7422], ["Se", "8e", 0.1961, 0.794, 0.2924]], "relaxed_in": "r²SCAN+rVV10", "starting_structure": "a measured one from the Crystallography Open Database"}, "values": {"band_gap_in_mBJ_in_eV": 2.17, "excess_of_the_least_direct_gap_over_the_band_gap_in_mBJ_in_eV": 0}, "notes_on_the_results": {"notes": ["Band gap in mBJ, by VASP, on the structure that r²SCAN+rVV10 gave: 2.17 eV, direct, at Γ.", "The potential's strength c, which follows from the cell's mean of |∇ρ|/ρ, is 1.25. Becke and Johnson's own potential has c = 1.", "Band gap in r²SCAN+rVV10 itself, by our DFT code in the ground state: 1.93 eV, direct, at Γ."]}, "run_times": {"this_calculation": ["VASP, mBJ ground state and band-edge search (42 atoms, 8 k-points): 53 min on 16 vCPUs (Intel Xeon)."]}}